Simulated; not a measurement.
{"formula": "HoRu2P2", "space_group": "I4/mmm", "property": "electric field gradients and quadrupole couplings", "method": {"name": "r²SCAN", "program": "our DFT code", "known_error": "In our tests on 74 crystals, 83 quadrupole couplings of various elements lay typically 10% from the measured ones, and within 25% four times in five, though small ones can be far off."}, "notes": ["The gradients are for atoms at rest. Vzz is the tensor's principal value of largest size. A coupling is the size of eQVzz/h, for the isotope's tabulated quadrupole moment Q (Stone, IAEA, INDC(NDS)-0833, 2021).", "In our tests on five metals of lanthanides with 4f in the core, each relaxed in both codes, our DFT code's and VASP's gradients at atoms other than the lanthanide and Pt differed by up to a quarter, and small ones and their asymmetries by more.", "Any hyperfine field from the 4f moments of Ho is left out.", "The remaining notes are on the crystal's structure and ground state.", "Ho is calculated as trivalent, with its 4f electrons held in the core, so their moment and levels are left out. Its PAW file is pslibrary's, regenerated with an added f projector that was set by agreement with VASP."], "caution": "Some of these results are doubtful; see the notes after them.", "values": {"sites": {"Ho": {"Vzz_1e21_V_per_m2": null}, "Ru": {"Vzz_1e21_V_per_m2": 0.22, "asymmetry": 0.0, "Vzz_axis": "along c", "isotope": "101Ru", "quadrupole_coupling_size_MHz": 2.46, "highest_NQR_line_MHz": 0.738}, "P": {"Vzz_1e21_V_per_m2": 3.77, "asymmetry": 0.0}}}, "structure": {"cell": {"a": 4.026, "c": 9.482}, "sites": [["Ho", "2a", 0, 0, 0], ["Ru", "4d", 0, 0.5, 0.25], ["P", "4e", 0, 0, 0.3752]], "relaxed_in": "r²SCAN", "starting_structure": "a calculated one from the Materials Project"}, "ground_state": {"method": "r²SCAN", "program": "our DFT code", "energy_above_hull_meV_per_atom": 0, "magnetic_order_without_4f_moments": "none"}, "notes_on_the_results": {"notes": ["In 10²¹ V/m², Vzz comes out as −9.1 (asymmetry 0.00) at Ho. That isn't given as a value, since the 4f electrons are frozen as a round shell, which leaves out their own gradient.", "At Ru, a coarser mesh of k-points changes the gradient by 9%.", "By Löwdin's projections, Ru's d orbitals hold 7.55 electrons, and dxy + dx²−y² − (dxz + dyz)/2 − dz² is −0.16, with z along the axis of Vzz. These counts move charge from anions to cations, so they compare only between sites with like neighbours, and to about 0.03 electron. A positive imbalance makes Vzz more positive, but uneven p orbitals, which aren't counted, often outweigh it.", "At P, a coarser mesh of k-points may change the gradient by up to a quarter, or by 0.04 × 10²¹ V/m² where it is small."]}, "run_times": {"this_property": ["Our DFT code, r²SCAN single point with electric field gradients, 2 runs (5 atoms): 14 s (3,087 k-points) and 19 s (4,800 k-points) on 4 vCPUs (AMD EPYC).", "Our DFT code, r²SCAN single point (5 atoms, 1,152 k-points): 9 s on 4 vCPUs (AMD EPYC).", "Together these used 2.8 vCPU-minutes."]}}